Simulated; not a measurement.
{"formula": "Ta2RuPtSn2", "space_group": "I-42d", "property": "point defect", "of": {"defect": "C on Sn's site"}, "method": {"name": "r²SCAN supercell at one k-point, searched from several starting structures in PBEsol, corrected for its size, and set against HSE06's band edges", "program": "VASP 6.6.1, with our DFT code for the band edges and the permittivity, and pydefect 0.10.1 for the correction"}, "notes": ["Charges from +4 to −2 were calculated, in a supercell of 60 atoms whose images lie 11.6 Å apart. There, at one mean-value k-point, away from Γ, VASP relaxed 24 defect structures with PBEsol, and then, with r²SCAN, the best at each charge that the defect held. A relaxation stops, often at its first step in the second functional, once it is predicted to gain under 4 meV more in the first or 8 meV in the second, and that gain is counted. One that runs out of steps may have up to 50 meV left. The size correction (after Kumagai and Oba) uses a static permittivity of 27 to 28 by axis.", "Each charge's spin was chosen at a k-point that splits degenerate levels, and in PBEsol unless another came close there, so a higher one may be the true one. An electron that might trap itself beside it wasn't sought. Only the nearest neighbours are listed, so longer bonds may be left out.", "The remaining notes are on the crystal's structure and ground state.", "In an intermetallic compound, boride, carbide or silicide of a transition metal, the gap in r²SCAN can be too wide as well as too narrow."], "caution": "Some of these results are doubtful; see the notes after them.", "structure": {"cell": {"a": 6.205, "c": 12.374}, "sites": [["Ta", "8d", 0.2424, 0.25, 0.125], ["Ru", "4a", 0, 0, 0], ["Pt", "4b", 0, 0, 0.5], ["Sn", "8d", 0.7547, 0.25, 0.125]], "relaxed_in": "r²SCAN", "starting_structure": "a calculated one from the Open Quantum Materials Database"}, "values": {"host_band_gap_eV": 1.44, "stable_charges": [4, 2, 0, -1], "further_charges_may_be_stable": true, "transition_levels": [{"charges": "+4/+2", "above_valence_band_eV": 0.16, "below_conduction_band_eV": 1.28}, {"charges": "+2/0", "above_valence_band_eV": 0.31, "below_conduction_band_eV": 1.14}, {"charges": "0/-1", "above_valence_band_eV": 1.12, "below_conduction_band_eV": 0.32}], "formation_energy_with_fermi_level_at_valence_band_top_eV": {"+4": 5.03, "+3": 5.36, "+2": 5.36, "+1": 5.74, "0": 5.97, "-1": 7.1}, "formation_energy_with_fermi_level_in_mid_gap_eV": 5.97, "growth_for_these_energies": {"favours_the_defect": "most", "chemical_potentials_from_elements_at_0_K_eV": {"C": -1.15, "Sn": -0.23}, "in_equilibrium_with": ["solid Ta₂Ru₃Sn₂ from OQMD", "solid Ta₂C from the Materials Project", "solid PtSn from the Materials Project", "solid TaPt₂ from the Materials Project"]}, "unpaired_electrons": {"+4": 0, "+2": 2, "0": 0, "-1": 1}}, "ground_state": {"method": "r²SCAN", "program": "our DFT code", "energy_above_hull_meV_per_atom": 0, "magnetic_order": "none"}, "notes_on_the_results": {"notes": ["Aligned by the mean electrostatic potential, HSE06's valence-band top lies 0.24 eV below r²SCAN's, and its conduction-band bottom 0.15 eV above r²SCAN's, whose gap is 1.05 eV with the supercell's settings. These values leave out spin–orbit coupling, which narrows the ground state's gap by 0.05 eV. Unless it is said below, a deep level stays put while those edges move, so its depth changes by that edge's shift.", "The level (+4/+2) takes more than one electron at once (negative U), and there the charge +3 lies 0.17 eV higher. The level (+2/0) takes more than one electron at once, but there the charge +1 lies 0.07 eV higher, so near that a negative U isn't shown. At a charge of +2 the hole has a wide orbital made of the band's own states, so that hole's energy is counted from the valence-band top, and moves with it from r²SCAN to HSE06. It isn't clear whether one of its orbitals shifts with a band edge from r²SCAN to HSE06, which leaves its level (−1/−2) unsettled.", "At a charge of 0, it has 2 Ru at 2.02 Å and 5 Ta at 2.32 to 3.14 Å, where Sn had 2 Ru at 2.67 Å, 2 Pt at 2.70 Å and 6 Ta at 3.03 to 3.18 Å (of which 1 Ta is now 3.89 Å away and 2 Pt are now 3.25 Å away), and lies 0.8 Å off the site. At a charge of −1, with one unpaired electron and 62% of the atoms' spin on one Ta and one C, it has 2 Ru at 2.05 Å and 5 Ta at 2.17 to 3.18 Å, where Sn had 2 Ru at 2.67 Å, 2 Pt at 2.70 Å and 6 Ta at 3.03 to 3.18 Å (of which 1 Ta is now 4.05 Å away and 2 Pt are now 3.36 Å away), and lies 1.0 Å off the site. At a charge of +2, with two unpaired electrons, it has 2 Ru at 1.95 Å and 5 Ta at 2.28 to 3.22 Å, where Sn had 2 Ru at 2.67 Å, 2 Pt at 2.70 Å and 6 Ta at 3.03 to 3.18 Å (of which 1 Ta is now 4.03 Å away and 2 Pt are now 3.31 Å away), and lies 0.9 Å off the site. At a charge of −2, it has 5 Ta at 2.03 to 3.23 Å and 2 Ru at 2.08 Å, where Sn had 2 Ru at 2.67 Å, 2 Pt at 2.70 Å and 6 Ta at 3.03 to 3.18 Å (of which 1 Ta is now 4.22 Å away and 2 Pt are now 3.49 Å away), and lies 1.1 Å off the site. At a charge of +4, it has 2 Ru at 2.00 to 2.07 Å, 1 Pt at 2.20 Å and 3 Ta at 2.31 to 3.19 Å, where Sn had 2 Ru at 2.67 Å, 2 Pt at 2.70 Å and 6 Ta at 3.03 to 3.18 Å (of which 3 Ta are now 3.41 to 4.03 Å away and 1 Pt is now 3.45 Å away), and lies 0.9 Å off the site, and one Ru atom has moved 1.1 Å towards the defect's site.", "The following capture's numbers are only for information, and aren't settled, since a carrier has a wide orbital, which so small a cell confines. At a charge of +2 the defect can capture an electron from the conduction-band bottom, which frees 1.06 eV. The atoms then move, by 1.4 amu^½ Å in mass-weighted distance, and give 0.09 eV to phonons, so the emission peaks at 0.97 eV. Of that relaxation, 0.03 eV is the correction for the cell's size, mostly for the ions' polarisation beyond it. The motion and its forces are only those within the cell. They relax too little within the cell for the phonons' energy to be told from noise, but by a classical estimate the band is 0.16 eV wide at half its height at 300 K. As it came, that energy is 25 meV, for a Huang–Rhys factor of 3.6, which is only for information. The two states' parabolas cross 2.6 eV up, which is the classical barrier to capture without light. Any error in HSE06's gap passes into these energies. This capture is at the level (+2/+1), 0.38 eV above the valence-band top and 1.06 eV below the conduction-band bottom. That isn't among the levels above, since the state at a charge of +1 misses being stable by 0.07 eV where it comes nearest. In that state, with one unpaired electron, it has 2 Ru at 1.98 Å and 5 Ta at 2.28 to 3.20 Å, where Sn had 2 Ru at 2.67 Å, 2 Pt at 2.70 Å and 6 Ta at 3.03 to 3.18 Å (of which 1 Ta is now 4.02 Å away and 2 Pt are now 3.28 to 3.32 Å away), and lies 0.9 Å off the site.", "This method has missed carriers that trap themselves on low-spin Co in its oxides, so it may miss one on Pt and Ru here, and a level near a band edge may in truth be deeper. That near the valence-band top, and at so high a charge, (+4/+2) may not lie in the gap at all, given the error of the correction for the cell's size.", "The energy at a charge of −2 turns on whether one of its orbitals shifts with a band edge from r²SCAN to HSE06, so neither that nor its levels are settled. Whether a charge more negative than −1 is stable isn't known, since that turns on an energy that this method can't give.", "These numbers aren't settled, and are only for information. With the Fermi level at the valence-band top, the formation energy came out at 8.44 eV at a charge of −2. Counted from the valence-band top, the runs put the level (−1/−2) at 1.34 eV."], "on_the_method": {"known_error": "This sort of defect wasn't checked systematically, but donors' levels deeper than 0.1 eV were 0.4 eV from measured ones on average, and anion vacancies' 0.6 eV; formation energies were 0.5 eV off for Schottky and Frenkel pairs, nearly all in halides, and a like calculation of neutral oxygen vacancies was 0.8 eV off."}}, "run_times": {"this_property": ["Our DFT code, r²SCAN single point (12 atoms, 36 k-points): 12 s on 4 vCPUs (Intel Xeon).", "Our DFT code, HSE06 single point with band energies (12 atoms, 75 k-points, bands at 4 k-points): 81 s on 16 vCPUs (AMD EPYC).", "Our DFT code, r²SCAN single point with band energies (12 atoms, 75 k-points, bands at 4 k-points): 10 s on 4 vCPUs (Intel Xeon).", "Our DFT code, r²SCAN DFPT Γ-point phonons, permittivity and Born charges with their ground state (12 atoms, 5×5×5 k-mesh, further k-points of its own for the field's response): 80 s on 16 vCPUs (AMD EPYC).", "pydefect, finite-size charge corrections, 31 runs: 2 to 4 s each on 4 vCPUs (AMD EPYC), summing to 78 s.", "Its runs, timed or not, include those on the perfect crystal, and any on an element, but not those behind its hull of competing phases."]}}